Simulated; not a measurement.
{"formula": "SnS2", "space_group": "P6_3/mmc", "property": "surface energy and band edges", "of": {"face": "(0 0 0 1)", "termination": "S, with Sn at 1.47 Å beneath it as cut"}, "method": {"name": "r²SCAN+rVV10 on a slab, with HSE06 for the band edges that are marked so", "program": "dft", "known_error": "In our tests on ten faces, ionisation energies were on average 0.4 eV off in HSE06 and 0.8 in r²SCAN, and up to 1.1 and 1.7 too low (MgO), and seven faces' affinities 0.3 and 0.4 eV off on average, and up to 0.9 and 1.2; the surface energy is untested."}, "notes": ["Layers, chains or molecules can stay where the learned potential left them, with forces under the limit, so the outer atoms' moves are unsure.", "The cut breaks no bond between nearest neighbours.", "The slab is bare and stoichiometric. A learned potential (PET-OMat) chose its cut and starting positions, from which r²SCAN+rVV10 relaxed it, with its middle held. A reconstruction may have been missed.", "The values leave out spin–orbit coupling.", "The remaining notes are on the crystal's structure and ground state.", "The gap in r²SCAN+rVV10 is typically 20 to 30% too narrow, by our tests."], "caution": "The crystal's structure or ground state is in some doubt; see the notes after the results.", "values": {"surface_energy_J_per_m2": 0.081, "cleavage_energy_meV_per_A2": 10.1, "ionisation_energy_eV": 7.06, "electron_affinity_eV": 5.36, "ionisation_energy_hse06_eV": 7.36, "electron_affinity_hse06_eV": 5.11, "gap_at_face_eV": 1.7, "tensile_surface_stress_averaged_over_directions_N_per_m": -0.1, "outer_atoms_move_out_from_slab_middle_A": {"S": 0.01}}, "measured": ["Measured on SnS2 (P-3m1): electron affinity 4.16 eV (single crystal, 300 K, slight surface contamination, possible band bending, XPS and IPES).", "Measured on SnS2 (P-3m1): ionisation energy 6.44 eV (single crystal, 300 K, slight surface contamination, possible band bending, XPS).", "Measured on SnS2 (P-3m1): ionisation energy 6.54 eV."], "structure": {"cell": {"a": 3.652, "c": 13.408}, "sites": [["Sn", "2a", 0, 0, 0], ["S", "4f", "1/3", "2/3", 0.1095]], "relaxed_in": "r²SCAN+rVV10", "starting_structure": "a calculated one from the Open Quantum Materials Database", "slab": {"atoms": 12, "thickness_A": 26.8, "surface_cell": {"a": 3.65, "b": 3.65, "gamma": 120.0}}}, "ground_state": {"method": "r²SCAN+rVV10", "program": "dft", "energy_above_hull_meV_per_atom": 26, "magnetic_order": "none"}, "notes_on_the_results": {"notes": ["The remaining notes are on the crystal's structure and ground state.", "The crystal's relaxation moved far from the starting structure.", "The crystal lies 26 meV per atom above another structure of this formula, a measured one (COD 7038079) in space group P-3m1."]}, "run_times": {"this_property": ["The learned potential PET-OMat, first guess at the structure, which DFT may not use (6 atoms): 14 s on 4 vCPUs (AMD EPYC).", "The learned potential PET-OMat, screening and relaxations of candidate slabs (at most 128 atoms, 13 faces): 5.1 min on 16 vCPUs (AMD EPYC).", "r²SCAN+rVV10 relaxation in a fixed cell, 2 runs (25 k-points, cell with vacuum): 7 s (6 atoms, 4 steps) and 9 s (12 atoms, 2 steps) on 4 vCPUs (AMD EPYC).", "r²SCAN+rVV10 single point, 4 runs: from 4 s (6 atoms, 16 k-points, cell with vacuum) to 9 s (12 atoms, 36 k-points, cell with vacuum) on 4 vCPUs (AMD EPYC), summing to 23 s.", "r²SCAN+rVV10 single point with band energies, 3 runs: from 4 s (6 atoms, 98 k-points, bands at 1 k-point) to 12 s (12 atoms, 36 k-points, bands at 16 k-points, cell with vacuum) on 4 vCPUs (AMD EPYC), summing to 20 s.", "HSE06 single point with band energies (6 atoms, 98 k-points, bands at 3 k-points): 7 s on 16 vCPUs (AMD EPYC).", "HSE06 single point (6 atoms, 16 k-points, cell with vacuum): 8 s on 16 vCPUs (AMD EPYC).", "Together these used 90 vCPU-minutes."]}}